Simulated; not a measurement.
{"formula": "LaCo2GaC", "space_group": "Cmcm", "property": "orbital make-up of the electronic states", "method": {"name": "r²SCAN, with Löwdin's projections of the states", "program": "our DFT code", "known_error": "In our tests on 61 crystals, our DFT code and VASP agreed within 0.05 eV on a centre and 1 point on a share nine times in ten, but another choice of orbitals often changes a share by 10 to 60% of itself, and typically moves a centre by 0.1 eV, or by 0.3 for an early metal's d and 0.7 for a metal's p."}, "notes": ["Our DFT code projects the states on free atoms' orbitals, made orthogonal by Löwdin's method, and our own script averages over energy, so counts and shares are approximate.", "A shell's centre is the mean energy of the middle 80% of its filled states, over all its element's atoms, and its marks are the means around their 10% and 90% points. Its count includes its share of the bonds, so a formally empty shell has one too.", "Energies are from the Fermi level, and states are counted down to −12 eV, or −17 for La 5d, Ga 4s, Ga 4p and C 2p. A shell may have gaps between its marks, so its centre is a mean and needn't be a level. Weight in a distant band can pull a mark far out, and the centre too.", "Densities of states are of both spins, and are converged to about 5%, except beside narrow peaks and in dips. Those at the Fermi level are averaged over about 0.1 eV, so beside a steep edge they take in its tail.", "The rest of the states lies in shells that aren't named, such as most elements' outer s, or in no orbital, as between the atoms. Most metals' empty p shells aren't projected on, so their neighbours' counts and shares take in part of that weight.", "The d shell of La is wide enough to take in part of the neighbours' states, so its weight in the filled states and at the Fermi level can be too high.", "The f shell of La is empty in the free atom, so its count is mixed in from other states, and its weight in the filled states and at the Fermi level depends much on the projection.", "The remaining notes are on the crystal's structure and ground state.", "r²SCAN puts the magnetic metals Cr, Fe and Co too low in energy beside many of their compounds, so one that has been made can seem unstable, most of all where that element is among its competing phases.", "r²SCAN can give a metal moments that are too large, or that the real one lacks, and can choose the wrong order."], "structure": {"cell": {"a": 4.116, "b": 10.789, "c": 6.831}, "sites": [["La", "4c", 0, 0.4408, 0.25], ["Co", "8f", 0, 0.1576, 0.0692], ["Ga", "4c", 0, 0.7257, 0.25], ["C", "4a", 0, 0, 0]], "relaxed_in": "r²SCAN", "starting_structure": "a calculated one from the Alexandria database"}, "values": {"filled_shells": {"La 5d": {"electrons_per_atom": 2.2, "centre_eV": null, "lower_mark_eV": null, "upper_mark_eV": -0.5}, "La 4f": {"electrons_per_atom": 0.2, "centre_eV": -2.1, "lower_mark_eV": -6.0, "upper_mark_eV": -0.4}, "Co 3d": {"electrons_per_atom": 7.7, "centre_eV": -2.2, "lower_mark_eV": -4.2, "upper_mark_eV": -0.7}, "Ga 4s": {"electrons_per_atom": 1.3, "centre_eV": -6.72, "lower_mark_eV": -7.8, "upper_mark_eV": -3.2}, "Ga 4p": {"electrons_per_atom": 2.4, "centre_eV": -2.58, "lower_mark_eV": -6.5, "upper_mark_eV": -0.6}, "C 2p": {"electrons_per_atom": 3.2, "centre_eV": -3.66, "lower_mark_eV": -5.5, "upper_mark_eV": -1.2}}, "states_at_the_fermi_level_per_eV_per_atom": 0.61, "mean_states_per_eV_per_atom_in_ranges_from_the_fermi_level": {"−1.5 to 0 eV": 0.87, "−0.3 to 0 eV": 0.55, "0 to 0.3 eV": 0.48, "0 to 1.5 eV": 0.63}, "shares_at_the_fermi_level_percent": {"Co 3d": 64, "La 5d": 13, "Ga 4p": 8, "C 2p": 8, "La 4f": 2, "Ga 4s": 1, "the rest": 4}, "states_at_the_fermi_level_per_eV_per_atom_of_its_element": {"La 5d": 0.41, "La 4f": 0.06, "Co 3d": 0.99, "Ga 4s": 0.02, "Ga 4p": 0.24, "C 2p": 0.24}}, "ground_state": {"method": "r²SCAN", "program": "our DFT code", "energy_above_hull_meV_per_atom": 136, "magnetic_order": "antiferromagnetic"}, "notes_on_the_results": {"notes": ["Part of La 5d lies far down, among the s bands, which pull its lower mark down to −9.0 eV, and can pull its centre too, which comes out at −3.09 eV, so neither is given as a value.", "Within 1.5 eV of the Fermi level the density of states, per eV and atom and averaged over about 0.1 eV, is highest (1.23) at the lower end of that range. Within 1.5 eV of the Fermi level it is lowest (0.43) at +0.25 eV."]}, "run_times": {"this_property": ["Our DFT code, r²SCAN single point with density of states (20 atoms, 180 k-points, 960-point k-mesh for the density of states, spin-polarised): 99 s on 16 vCPUs (AMD EPYC)."]}}